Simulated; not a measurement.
{"material": "ZrRu₂ on CdZnTe₂(001)", "family": "metallic compounds on III–V and II–VI semiconductors", "design": {"semiconductor": "CdZnTe2", "face": "(001)", "contact": "ZrRu2"}, "name": "ZrRu₂ on CdZnTe₂(001)", "semiconductor": "CdZnTe2", "semiconductor_face": "(001)", "contact": "ZrRu2", "contact_structure": "relaxed from COD 1539261", "contact_space_group": "P6_3/mmc", "spin": "none, so any magnetic order is left out", "terminating_element": null, "segregated_element": null, "method": "Periodic cells of alternating semiconductor and contact, each with two interfaces and its own orientation of the contact, which takes the strain. The learned potential PET-MAD chose each cell's endings and arrangement. Our DFT code then relaxed all but the semiconductor's middle in r²SCAN (PAW, 480 eV). A barrier joins r²SCAN's Fermi level to the bulk's HSE06 band edges through the electrostatic potential in that middle, with spin–orbit coupling in the valence edge. It and the interface energy are means of the cell's two interfaces. The interface energy is against the bulk semiconductor and the strained contact, whose strain energy is the learned potential's, at the chemical potentials given, which are in the middle of any range that is left free, and against the pure element for any added atoms. That with no reservoir has each cell at the potentials that favour it least, of those that the two crystals allow with the difference between the two mixed elements held as given. A relaxation has settled once its forces are under 0.12 eV/Å and the next step promises under 0.03 eV, or once they are under 0.35 eV/Å and two steps have gained under 0.03 eV.", "check_against_measurements": {"summary": "This method failed its comparison with measurements on such contacts. Against 47 published barriers of cleanly laid contacts on III–V crystals, nearly all pure metals and two on an antimony-covered face, it was 0.30 eV off (root mean square), and 0.19 eV too low on average. The difference between two contacts on one crystal was 0.22 eV off, which is worse than the 0.17 eV of predicting none, though the difference between two semiconductors under one metal did beat that. These compounds, the ordered alloys and interface energies are unchecked. So these values are this method's, and aren't known to be a real contact's.", "properties": {}}, "notes": ["with one cell, the barrier is that of the arrangement found, and another search could give a different one", "every interface is clean and at 0 K; the search lets the outer 3 to 4 Å of each crystal mix, which for a reactive metal can take up most or all of the contact, as that may be only 11 Å thick", "the search is short and can miss the lowest arrangement, and the barriers have no image lowering or band bending", "the k-mesh is shifted to leave out the zone's centre, so states at a band's very edge aren't sampled; a negative barrier means that the Fermi level lies in the band, and its size is rough", "VASP supplied the band edges' small steps from the k-mesh to the true extrema, and the spin–orbit shift", "the two mixed elements' chemical potentials differ as the energies of formation of CdTe and ZnTe do, or as nearly as the contact allows", "CdZnTe₂ is an ordered crystal, which stands for the alloy with equal parts", "a parent compound's calculated gap is 0.2 to 0.4 eV too narrow, so this crystal's is probably narrower than the real alloy's", "the comparison with measurements above has no II–VI crystal; in a separate one, electron barriers on ZnS, ZnTe and CdTe were nearly 0.4 eV too low"], "caution": "Some of these results are doubtful; see the notes after them.", "electron_barrier_eV": 0.82, "hole_barrier_eV": 0.66, "hse06_band_gap_eV": 1.48, "interface_energy_J_per_m2": 0.52, "interface_energy_with_no_reservoir_J_per_m2": 1.16, "values_are": "means over the cells", "cells_without_a_result": 0, "barrier_standard_error_eV": 0.27, "barrier_standard_error_is": "from the difference between a cell's two interfaces", "chemical_potentials_against_the_elements_eV": {"Cd": -0.56, "Zn": -0.56, "Te": -0.56, "Zr": -0.61, "Ru": -0.3}, "cells": [{"contact_face": "(0001)", "contact_strains_percent": [4.3, 0.4], "area_angstrom2": 119.8, "formula": "Cd23Ru65Te54Zn23Zr41", "electron_barrier_eV": 0.82, "hole_barrier_eV": 0.66, "interface_energy_J_per_m2": 0.52, "rough_electron_barriers_at_the_semiconductors_upper_and_lower_faces_from_the_field_in_its_middle_eV": [0.55, 1.09], "depth_of_the_deepest_atom_whose_bonding_differs_from_the_bulks_angstrom": 3.5, "k_mesh": [4, 2, 1], "largest_force_eV_per_angstrom": 0.062, "relaxation_settled": true, "thickest_mixed_layer_angstrom": 0.4, "contact_atoms": 106, "contact_atoms_over_3.6_angstrom_from_the_semiconductors": 75, "structure_from_the_learned_potential": {"lattice_angstrom": [[-8.936, 0.0, 0.0], [-4.468, -13.403, 0.0], [0.536, 4.443, 41.696]], "species": ["Ru", "Ru", "Ru", "Ru", "Ru", "Ru", "Ru", "Ru", "Ru", "Ru", "Ru", "Ru", "Ru", "Ru", "Ru", "Zr", "Zr", "Zr", "Zr", "Zr", "Ru", "Ru", "Ru", "Ru", "Ru", "Zr", "Zr", "Zr", "Zr", "Zr", "Te", "Te", "Te", "Te", "Te", "Te", "Cd", "Cd", "Cd", "Cd", "Cd", "Te", "Te", "Te", "Te", "Te", "Te", "Zn", "Zn", "Zn", "Zn", "Zn", "Zn", "Te", "Te", "Te", "Te", "Te", "Te", "Cd", "Cd", "Cd", "Cd", "Cd", "Cd", "Te", "Te", "Te", "Te", "Te", "Te", "Zn", "Zn", "Zn", "Zn", "Zn", "Zn", "Te", "Te", "Te", "Te", "Te", "Te", "Cd", "Cd", "Cd", "Cd", "Cd", "Cd", "Te", "Te", "Te", "Te", "Te", "Te", "Zn", "Zn", "Zn", "Zn", "Zn", "Zn", "Te", "Te", "Te", "Te", "Te", "Te", "Cd", "Cd", "Cd", "Cd", "Cd", "Cd", "Te", "Te", "Te", "Te", "Te", "Te", "Zn", "Zn", "Zn", "Te", "Zr", "Zn", "Te", "Te", "Te", "Zn", "Te", "Te", "Zr", "Zr", "Zr", "Zr", "Zr", "Ru", "Ru", "Ru", "Ru", "Ru", "Zr", "Zr", "Zr", "Zr", "Zr", "Ru", "Ru", "Ru", "Ru", "Ru", "Ru", "Ru", "Ru", "Ru", "Ru", "Ru", "Ru", "Ru", "Ru", "Ru", "Zr", "Zr", "Zr", "Zr", "Zr", "Ru", "Ru", "Ru", "Ru", "Ru", "Zr", "Zr", "Zr", "Zr", "Zr", "Ru", "Ru", "Ru", "Ru", "Ru", "Ru", "Ru", "Ru", "Ru", "Ru", "Ru", "Ru", "Ru", "Ru", "Ru", "Zr", "Zr", "Zr", "Zr", "Zr", "Ru", "Ru", "Ru", "Ru", "Ru", "Zr", "Zr", "Zr", "Zr", "Zr"], "cartesian_positions_angstrom": [[-5.712, -11.17, -16.5], [-5.68, -5.843, -16.608], [-10.186, -11.277, -16.476], [-1.236, -3.146, -16.574], [-5.704, -3.209, -16.58], [-10.179, -5.895, -16.585], [-7.982, -1.824, -16.468], [-3.496, -4.503, -16.505], [-3.508, -9.89, -16.428], [-7.979, -7.183, -16.471], [-7.982, -12.527, -16.423], [-5.702, -0.552, -16.252], [-5.714, -8.509, -16.301], [-1.258, -0.485, -16.304], [-10.166, -8.561, -16.336], [-7.925, -4.518, -15.239], [-3.477, -7.246, -15.11], [-3.52, -1.788, -15.014], [-12.474, -12.563, -14.953], [-7.99, -9.845, -14.91], [-1.878, -4.525, -14.482], [-6.485, -2.244, -14.233], [-6.507, -6.845, -14.301], [-6.485, -12.218, -14.226], [-10.919, -10.142, -14.221], [-4.826, -4.579, -14.05], [-9.459, -2.008, -13.959], [-5.03, -9.854, -13.904], [-9.52, -12.518, -13.883], [-9.448, -7.048, -13.94], [-2.842, -8.29, -12.47], [-2.68, -0.597, -12.408], [-7.231, -4.681, -12.451], [-7.411, -0.453, -12.381], [-7.268, -8.473, -12.342], [-2.626, -4.449, -12.01], [-5.124, -2.396, -11.831], [-11.069, -11.024, -11.398], [-6.576, -11.237, -11.374], [-2.087, -2.398, -10.015], [-2.298, -6.579, -10.029], [-8.878, -11.144, -9.526], [-4.394, -11.164, -9.511], [-8.666, -6.68, -9.29], [-8.492, -2.275, -9.226], [-4.886, -6.737, -9.305], [-4.659, -2.248, -9.106], [-8.924, -8.922, -7.882], [-8.912, -4.497, -7.812], [-4.479, -8.943, -7.886], [-4.496, -4.646, -7.777], [-4.481, 0.155, -7.847], [0.024, 0.012, -7.908], [-11.169, -8.936, -6.376], [-2.234, -4.468, -6.376], [-6.702, -8.936, -6.376], [-6.702, -4.468, -6.376], [-6.702, 0.0, -6.376], [-2.234, 0.0, -6.376], [-11.169, -11.169, -4.653], [-2.234, -6.702, -4.653], [-6.702, -11.169, -4.653], [-6.702, -6.702, -4.653], [-6.702, -2.234, -4.653], [-2.234, -2.234, -4.653], [-8.936, -11.169, -2.929], [-8.936, -6.702, -2.929], [-4.468, -11.169, -2.929], [-4.468, -6.702, -2.929], [-4.468, -2.234, -2.929], [-8.936, -2.234, -2.929], [-8.936, -8.936, -1.464], [-8.936, -4.468, -1.464], [-4.468, -8.936, -1.464], [-4.468, -4.468, -1.464], [-4.468, 0.0, -1.464], [0.0, 0.0, -1.464], [-11.169, -8.936, 0.0], [-2.234, -4.468, 0.0], [-6.702, -8.936, 0.0], [-6.702, -4.468, 0.0], [-6.702, 0.0, 0.0], [-2.234, 0.0, 0.0], [-11.169, -11.169, 1.724], [-2.234, -6.702, 1.724], [-6.702, -11.169, 1.724], [-6.702, -6.702, 1.724], [-6.702, -2.234, 1.724], [-2.234, -2.234, 1.724], [-8.936, -11.169, 3.447], [-8.936, -6.702, 3.447], [-4.468, -11.169, 3.447], [-4.468, -6.702, 3.447], [-4.468, -2.234, 3.447], [-8.936, -2.234, 3.447], [-8.936, -8.936, 4.912], [-8.936, -4.468, 4.912], [-4.468, -8.936, 4.912], [-4.468, -4.468, 4.912], [-4.468, 0.0, 4.912], [0.0, 0.0, 4.912], [-11.169, -8.936, 6.376], [-2.234, -4.468, 6.376], [-6.702, -8.936, 6.376], [-6.702, -4.468, 6.376], [-6.702, 0.0, 6.376], [-2.234, 0.0, 6.376], [-11.427, -11.177, 8.01], [-2.087, -6.711, 8.128], [-6.551, -11.176, 8.032], [-6.762, -6.715, 8.116], [-6.798, -2.234, 8.114], [-2.168, -2.24, 8.155], [-9.0, -11.122, 9.47], [-4.502, -10.913, 9.894], [-8.879, -6.392, 9.946], [-8.914, -2.329, 9.951], [-4.508, -2.198, 9.856], [-4.433, -6.924, 9.889], [-4.66, -13.32, 10.657], [-8.889, -8.799, 10.645], [-4.517, -4.562, 10.87], [-6.933, -13.352, 12.282], [-8.983, -11.193, 12.34], [-4.513, -7.632, 12.485], [-11.027, -9.035, 12.582], [-2.141, -4.195, 12.63], [-6.71, -9.46, 12.64], [-4.305, -2.372, 12.642], [-6.752, -4.332, 12.698], [-11.342, -12.915, 12.703], [-8.85, -2.761, 14.27], [-4.432, -10.889, 14.283], [-4.414, -5.372, 14.342], [-8.858, -8.015, 14.344], [-4.446, -0.15, 14.453], [-10.48, -10.908, 14.538], [-5.912, -2.678, 14.66], [-5.848, -7.954, 14.65], [-10.318, -5.576, 14.73], [-1.455, -0.135, 14.697], [-2.968, -8.144, 15.333], [-2.889, -2.782, 15.343], [-7.474, -10.757, 15.325], [-7.399, -5.401, 15.408], [-7.446, -0.111, 15.493], [-9.65, -9.478, 16.676], [-5.175, -9.462, 16.728], [-5.154, -4.096, 16.761], [-9.629, -4.12, 16.795], [-5.156, -12.133, 16.75], [-9.682, -12.153, 16.784], [-2.967, -5.459, 16.817], [-7.434, -8.106, 16.806], [-7.441, -2.768, 16.824], [-0.717, -1.469, 16.827], [-5.149, -1.435, 16.877], [-7.432, -13.45, 16.83], [-5.16, -6.764, 16.881], [-9.627, -6.83, 16.926], [-11.935, -10.771, 16.912], [-7.394, -5.44, 18.428], [-2.949, -2.779, 18.381], [-11.877, -13.487, 18.458], [-7.411, -10.789, 18.344], [-2.943, -8.12, 18.394], [-5.913, -8.126, 18.943], [-10.372, -5.448, 18.971], [-5.92, -2.787, 18.944], [-5.901, -13.475, 18.915], [-10.347, -10.774, 18.913], [-4.408, -5.442, 19.504], [-8.896, -2.77, 19.468], [-8.891, -13.473, 19.45], [-4.422, -10.792, 19.452], [-8.879, -8.139, 19.486], [-6.681, -6.77, 21.056], [-2.205, -4.063, 21.042], [-6.677, -1.413, 21.02], [-6.688, -12.096, 20.974], [-11.15, -9.416, 20.992], [-8.841, -5.457, 21.049], [-4.37, -2.774, 21.026], [-13.308, -13.469, 20.993], [-8.831, -10.778, 21.045], [-4.373, -8.112, 21.04], [-6.685, -4.165, 21.023], [-2.211, -1.467, 20.966], [-11.128, -12.155, 21.015], [-6.668, -9.515, 21.03], [-11.151, -6.817, 21.071], [-4.424, -5.457, 22.612], [-8.889, -2.793, 22.564], [-8.861, -13.477, 22.505], [-4.419, -10.76, 22.564], [-8.888, -8.115, 22.612], [-5.923, -8.124, 23.15], [-10.382, -5.448, 23.153], [-5.903, -2.811, 23.106], [-5.91, -13.477, 23.039], [-10.372, -10.74, 23.119], [-7.408, -5.418, 23.718], [-2.935, -2.783, 23.604], [-11.863, -13.477, 23.498], [-7.404, -10.771, 23.656], [-2.935, -8.144, 23.703]]}, "structure_relaxed_in_r2scan": {"lattice_angstrom": [[-8.936, 0.0, 0.0], [-4.468, -13.403, 0.0], [0.552, 4.452, 41.739]], "species": ["Ru", "Ru", "Ru", "Ru", "Ru", "Ru", "Ru", "Ru", "Ru", "Ru", "Ru", "Ru", "Ru", "Ru", "Ru", "Zr", "Zr", "Zr", "Zr", "Zr", "Ru", "Ru", "Ru", "Ru", "Ru", "Zr", "Zr", "Zr", "Zr", "Zr", "Te", "Te", "Te", "Te", "Te", "Te", "Cd", "Cd", "Cd", "Cd", "Cd", "Te", "Te", "Te", "Te", "Te", "Te", "Zn", "Zn", "Zn", "Zn", "Zn", "Zn", "Te", "Te", "Te", "Te", "Te", "Te", "Cd", "Cd", "Cd", "Cd", "Cd", "Cd", "Te", "Te", "Te", "Te", "Te", "Te", "Zn", "Zn", "Zn", "Zn", "Zn", "Zn", "Te", "Te", "Te", "Te", "Te", "Te", "Cd", "Cd", "Cd", "Cd", "Cd", "Cd", "Te", "Te", "Te", "Te", "Te", "Te", "Zn", "Zn", "Zn", "Zn", "Zn", "Zn", "Te", "Te", "Te", "Te", "Te", "Te", "Cd", "Cd", "Cd", "Cd", "Cd", "Cd", "Te", "Te", "Te", "Te", "Te", "Te", "Zn", "Zn", "Zn", "Te", "Zr", "Zn", "Te", "Te", "Te", "Zn", "Te", "Te", "Zr", "Zr", "Zr", "Zr", "Zr", "Ru", "Ru", "Ru", "Ru", "Ru", "Zr", "Zr", "Zr", "Zr", "Zr", "Ru", "Ru", "Ru", "Ru", "Ru", "Ru", "Ru", "Ru", "Ru", "Ru", "Ru", "Ru", "Ru", "Ru", "Ru", "Zr", "Zr", "Zr", "Zr", "Zr", "Ru", "Ru", "Ru", "Ru", "Ru", "Zr", "Zr", "Zr", "Zr", "Zr", "Ru", "Ru", "Ru", "Ru", "Ru", "Ru", "Ru", "Ru", "Ru", "Ru", "Ru", "Ru", "Ru", "Ru", "Ru", "Zr", "Zr", "Zr", "Zr", "Zr", "Ru", "Ru", "Ru", "Ru", "Ru", "Zr", "Zr", "Zr", "Zr", "Zr"], "cartesian_positions_angstrom": [[-5.744, -11.156, -16.572], [-5.692, -5.828, -16.656], [-10.198, -11.28, -16.549], [-1.252, -3.099, -16.609], [-5.717, -3.201, -16.606], [-10.181, -5.921, -16.625], [-8.032, -1.79, -16.5], [-3.516, -4.512, -16.521], [-3.548, -9.943, -16.454], [-8.017, -7.201, -16.515], [-8.027, -12.496, -16.484], [-5.715, -0.549, -16.243], [-5.726, -8.512, -16.331], [-1.314, -0.5, -16.381], [-10.211, -8.534, -16.407], [-7.915, -4.512, -15.296], [-3.477, -7.291, -15.135], [-3.546, -1.766, -15.014], [-12.556, -12.606, -14.997], [-8.072, -9.834, -14.939], [-1.888, -4.52, -14.57], [-6.523, -2.29, -14.272], [-6.528, -6.811, -14.368], [-6.5, -12.148, -14.302], [-10.904, -10.186, -14.287], [-4.834, -4.586, -14.077], [-9.486, -2.084, -13.964], [-5.095, -9.857, -13.969], [-9.612, -12.528, -13.953], [-9.461, -6.979, -13.958], [-2.815, -8.333, -12.51], [-2.66, -0.539, -12.454], [-7.295, -4.694, -12.52], [-7.447, -0.463, -12.428], [-7.279, -8.477, -12.426], [-2.581, -4.45, -12.082], [-5.111, -2.382, -11.894], [-10.989, -11.042, -11.459], [-6.495, -11.227, -11.415], [-2.108, -2.373, -10.039], [-2.287, -6.606, -10.042], [-8.819, -11.132, -9.527], [-4.334, -11.161, -9.507], [-8.652, -6.684, -9.291], [-8.513, -2.27, -9.228], [-4.882, -6.737, -9.328], [-4.686, -2.244, -9.132], [-8.924, -8.907, -7.878], [-8.919, -4.497, -7.82], [-4.479, -8.936, -7.897], [-4.495, -4.658, -7.788], [-4.48, 0.173, -7.864], [0.02, 0.008, -7.906], [-11.169, -8.936, -6.376], [-2.234, -4.468, -6.376], [-6.702, -8.936, -6.376], [-6.702, -4.468, -6.376], [-6.702, 0.0, -6.376], [-2.234, 0.0, -6.376], [-11.169, -11.169, -4.653], [-2.234, -6.702, -4.653], [-6.702, -11.169, -4.653], [-6.702, -6.702, -4.653], [-6.702, -2.234, -4.653], [-2.234, -2.234, -4.653], [-8.936, -11.169, -2.929], [-8.936, -6.702, -2.929], [-4.468, -11.169, -2.929], [-4.468, -6.702, -2.929], [-4.468, -2.234, -2.929], [-8.936, -2.234, -2.929], [-8.936, -8.936, -1.464], [-8.936, -4.468, -1.464], [-4.468, -8.936, -1.464], [-4.468, -4.468, -1.464], [-4.468, 0.0, -1.464], [0.0, 0.0, -1.464], [-11.169, -8.936, 0.0], [-2.234, -4.468, 0.0], [-6.702, -8.936, 0.0], [-6.702, -4.468, 0.0], [-6.702, 0.0, 0.0], [-2.234, 0.0, 0.0], [-11.169, -11.169, 1.724], [-2.234, -6.702, 1.724], [-6.702, -11.169, 1.724], [-6.702, -6.702, 1.724], [-6.702, -2.234, 1.724], [-2.234, -2.234, 1.724], [-8.936, -11.169, 3.447], [-8.936, -6.702, 3.447], [-4.468, -11.169, 3.447], [-4.468, -6.702, 3.447], [-4.468, -2.234, 3.447], [-8.936, -2.234, 3.447], [-8.936, -8.936, 4.912], [-8.936, -4.468, 4.912], [-4.468, -8.936, 4.912], [-4.468, -4.468, 4.912], [-4.468, 0.0, 4.912], [0.0, 0.0, 4.912], [-11.169, -8.936, 6.376], [-2.234, -4.468, 6.376], [-6.702, -8.936, 6.376], [-6.702, -4.468, 6.376], [-6.702, 0.0, 6.376], [-2.234, 0.0, 6.376], [-11.405, -11.171, 8.012], [-2.128, -6.708, 8.137], [-6.542, -11.165, 8.042], [-6.778, -6.709, 8.134], [-6.776, -2.232, 8.112], [-2.188, -2.248, 8.136], [-8.992, -11.248, 9.502], [-4.478, -10.97, 9.91], [-8.916, -6.471, 9.949], [-8.924, -2.414, 9.883], [-4.484, -2.284, 9.858], [-4.456, -6.954, 9.898], [-4.739, -13.404, 10.477], [-8.95, -8.888, 10.624], [-4.504, -4.631, 10.984], [-6.808, -13.336, 12.365], [-8.988, -11.268, 12.398], [-4.522, -7.547, 12.554], [-11.122, -9.206, 12.656], [-2.096, -4.212, 12.668], [-6.79, -9.402, 12.688], [-4.2, -2.262, 12.606], [-6.756, -4.279, 12.696], [-11.15, -13.379, 12.788], [-8.823, -2.626, 14.292], [-4.562, -10.945, 14.375], [-4.479, -5.292, 14.353], [-8.985, -7.931, 14.385], [-4.296, -0.09, 14.553], [-10.453, -11.097, 14.561], [-5.936, -2.4, 14.548], [-5.923, -7.858, 14.684], [-10.338, -5.55, 14.81], [-1.372, -0.05, 14.809], [-3.053, -8.135, 15.31], [-2.854, -2.79, 15.351], [-7.515, -10.644, 15.364], [-7.438, -5.314, 15.35], [-7.383, -0.04, 15.579], [-9.657, -9.454, 16.642], [-5.189, -9.398, 16.728], [-5.129, -4.009, 16.623], [-9.653, -4.073, 16.832], [-5.175, -12.04, 16.851], [-9.656, -12.109, 16.893], [-2.984, -5.481, 16.858], [-7.466, -8.059, 16.827], [-7.46, -2.772, 16.752], [-0.706, -1.441, 16.905], [-5.147, -1.38, 16.916], [-7.415, -13.454, 16.87], [-5.184, -6.684, 16.869], [-9.638, -6.804, 16.963], [-11.939, -10.723, 16.91], [-7.393, -5.424, 18.409], [-2.956, -2.752, 18.412], [-11.899, -13.468, 18.524], [-7.419, -10.752, 18.41], [-2.941, -8.114, 18.4], [-5.933, -8.094, 18.929], [-10.4, -5.408, 18.978], [-5.944, -2.762, 18.901], [-5.915, -13.43, 18.956], [-10.368, -10.75, 18.934], [-4.411, -5.421, 19.502], [-8.896, -2.77, 19.497], [-8.883, -13.449, 19.5], [-4.409, -10.746, 19.487], [-8.894, -8.097, 19.521], [-6.674, -6.743, 21.042], [-2.195, -4.034, 21.062], [-6.653, -1.394, 21.014], [-6.665, -12.063, 21.035], [-11.138, -9.378, 21.029], [-8.825, -5.446, 21.066], [-4.361, -2.758, 21.001], [-13.281, -13.46, 21.016], [-8.819, -10.752, 21.057], [-4.36, -8.057, 21.035], [-6.662, -4.144, 21.011], [-2.201, -1.433, 20.999], [-11.111, -12.116, 21.038], [-6.654, -9.475, 21.021], [-11.133, -6.785, 21.077], [-4.416, -5.419, 22.604], [-8.871, -2.768, 22.551], [-8.867, -13.464, 22.528], [-4.432, -10.734, 22.558], [-8.873, -8.107, 22.618], [-5.91, -8.095, 23.159], [-10.38, -5.438, 23.184], [-5.895, -2.794, 23.131], [-5.907, -13.469, 23.09], [-10.398, -10.73, 23.164], [-7.402, -5.392, 23.694], [-2.929, -2.756, 23.608], [-11.882, -13.439, 23.51], [-7.424, -10.771, 23.672], [-2.933, -8.117, 23.68]]}}], "notes_on_the_results": {"notes": ["in cell 1 the two interfaces together are rich in the semiconductor's anions, as the search could choose among a face's endings and add atoms; a real contact with fewer to draw on could have another barrier", "the search could add or remove atoms at the chemical potentials given, as if from a reservoir, and the interface energy includes what that gained; had the two crystals been their only source, with pure elements left over or the alloy's proportions shifted, the same cells would give 1.16 J/m², or less if those elements reacted in turn", "along (001) this ordered alloy is a stack of pure planes, and the search tried only three of each face's four endings, so which parent compound's layer meets the contact, and a surplus of up to a plane, may come from that limit or from only a slight preference"]}, "run_times": ["structure search with the learned potential PET-MAD (206 atoms): 1,639 s on 16 vCPUs (AMD EPYC).", "r²SCAN relaxation in our DFT code (206 atoms): 954 s on 60 vCPUs (Intel Xeon).", "r²SCAN single point in our DFT code (206 atoms): 1,189 s on 60 vCPUs (Intel Xeon)."]}